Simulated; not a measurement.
{"formula": "V2Re", "space_group": "I4/mmm", "property": "plasma frequency and Fermi velocity", "method": {"name": "r²SCAN", "program": "The DFT code and BoltzTraP2 26.3.1", "known_error": "In our tests on 28 metals, its plasma frequencies missed the measured ones by 13% in the median and were mostly too high, most of all in the magnets Fe and FeSn, at 1.7 and 2.6 times the measured."}, "notes": ["BoltzTraP2 interpolated the bands from 525 irreducible k-points. The sums over the Fermi surface are at 300 K, without spin–orbit coupling. The plasma frequency is Drude's, unscreened. All electrons are taken to have one mean free path λ, which isn't calculated. Correlations that make electrons heavier are left out."], "values": {"plasma_frequency_eV": 5.95, "rms_fermi_velocity_1e5_m_per_s": 6.52, "resistivity_times_mean_free_path_1e-16_ohm_m2": 9.39, "lowest_plasma_frequency_eV": 5.39, "highest_plasma_frequency_eV": 6.2, "resistivity_times_mean_free_path_along_best_axis_1e-16_ohm_m2": 8.66, "resistivity_times_mean_free_path_along_worst_axis_1e-16_ohm_m2": 11.3}, "structure": {"cell": {"a": 3.003, "c": 9.017}, "sites": [["V", "4e", 0, 0, 0.3339], ["Re", "2a", 0, 0, 0]], "relaxed_in": "r²SCAN", "starting_structure": "a calculated one from the Open Quantum Materials Database"}, "ground_state": {"method": "r²SCAN", "program": "dft", "energy_above_hull_meV_per_atom": 0, "magnetic_order": "none"}, "notes_on_the_results": {"notes": ["The plasma frequency is 6.20 eV in the ab plane and 5.39 along c, with a root mean square of 5.95. On their own k-mesh, these sums have 0.43 states per eV and atom at the Fermi level.", "The resistivity times λ is 8.66 × 10⁻¹⁶ Ω m² in the ab plane and 11.3 along c, with a harmonic mean of 9.39."]}, "run_times": {"this_property": ["r²SCAN single point with band energies, 3 runs (3 atoms, 972 k-points): from 9 s (bands at 161 k-points) to 13 s (bands at 320 k-points) on 4 vCPUs (Intel Xeon), summing to 33 s.", "BoltzTraP2, band interpolation and Boltzmann transport, 2 runs (3 atoms, 4 bands): 16 s (525 irreducible k-points) and 18 s (161 irreducible k-points) on 4 vCPUs (Intel Xeon).", "Together these used 4.5 vCPU-minutes."]}}